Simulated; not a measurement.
{"formula": "La3Y2ScTe6", "space_group": "C2/m", "property": "surface energy and work function", "of": {"face": "(0 0 1)", "termination": "half a plane of Sc, with Te at 0.77 Å beneath it as cut"}, "method": {"name": "r²SCAN+rVV10 on a slab", "program": "dft", "known_error": "In our r²SCAN tests, work functions were 0.2 eV too low on average and up to 0.7 (37 faces of 16 crystals), and five elements' mean surface energies within 21% of measurement; compounds' are untested."}, "notes": ["The surface stress is rough: in our test on one face of a metal, it went from 0.8 to 1.9 N/m with the mesh and the thickness.", "The cut leaves half of one plane on each side, and a face that ends in a whole plane can have very different values.", "The slab is bare and stoichiometric. A learned potential (PET-OMat) chose its cut and starting positions, from which r²SCAN+rVV10 relaxed it. A reconstruction may have been missed, and no other thickness was tried.", "The values leave out spin–orbit coupling."], "values": {"surface_energy_J_per_m2": 0.92, "work_function_eV": 3.29, "tensile_surface_stress_averaged_over_directions_N_per_m": 0.4, "outer_atoms_move_out_from_slab_middle_A": {"Sc": -0.78}}, "structure": {"cell": {"a": 19.359, "b": 4.396, "c": 8.898, "beta": 104.31}, "sites": [["La", "2a", 0, 0, 0], ["La", "4i", 0.3301, 0, 0.6642], ["Y", "4i", 0.3337, 0, 0.1672], ["Sc", "2c", 0, 0, 0.5], ["Te", "4i", 0.1576, 0, 0.5899], ["Te", "4i", 0.1703, 0, 0.0741], ["Te", "4i", 0.498, 0, 0.2697]], "relaxed_in": "r²SCAN+rVV10", "starting_structure": "a calculated one from the Alexandria database", "slab": {"atoms": 48, "thickness_A": 17.2, "surface_cell": {"a": 8.79, "b": 9.93, "gamma": 77.2}}}, "ground_state": {"method": "r²SCAN+rVV10", "program": "dft", "energy_above_hull_meV_per_atom": 27, "magnetic_order": "none"}, "notes_on_the_results": {"notes": ["The cut breaks 9.4 La–Te (3.20 Å) and 7.0 Sc–Te (2.96 to 3.00 Å) bonds per nm², for the two new faces together.", "Another cut of this face gives 0.96 J/m², as the mean of its two sides."]}, "run_times": {"this_property": ["The learned potential PET-OMat, first guess at the structure, which DFT may not use (12 atoms): 9 s on 4 vCPUs (AMD EPYC).", "The learned potential PET-OMat, screening and relaxations of candidate slabs, 3 runs (at most 112 atoms): from 36 s (1 face) to 5.8 min (16 faces) on 16 vCPUs, summing to 7.2 min.", "r²SCAN+rVV10 relaxation in a fixed cell, 4 runs (cell with vacuum): from 68 s (24 atoms, 45 k-points, 5 steps) to 4.0 min (48 atoms, 20 k-points, 6 steps) on 16 vCPUs (Intel Xeon), summing to 11 min.", "r²SCAN+rVV10 single point, 8 runs: from 77 s (12 atoms, 630 k-points) to 4.8 min (48 atoms, 42 k-points, cell with vacuum) on 16 vCPUs (Intel Xeon), summing to 19 min.", "Together these used 10 vCPU-hours.", "These runs were for 4 cuts of its faces together."]}}